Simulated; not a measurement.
{"formula": "MgZn2S3", "space_group": "Imm2", "property": "point defect", "of": {"defect": "Mg on Zn's site"}, "method": {"name": "DD-RSH-CAM supercell at one k-point, with the atoms held where r²SCAN left them after a search in PBEsol, and corrected for its size", "program": "VASP 6.6.1, with our DFT code for the band gap and the permittivities, and pydefect 0.10.1 for the correction", "known_error": "This sort of defect wasn't checked systematically, but donors' levels deeper than 0.1 eV were 0.4 eV from measured ones on average, and anion vacancies' 0.2 eV."}, "notes": ["Charges from +2 to −2 were calculated, in a supercell of 48 atoms whose images lie 9.5 Å apart. There, at one mean-value k-point, away from Γ, VASP relaxed 19 defect structures with PBEsol, and then, with r²SCAN, the best at each charge that the defect held. A relaxation stops, often at its first step in the second functional, once it is predicted to gain under 4 meV more in the first or 8 meV in the second, and that gain is counted. One that runs out of steps may have up to 50 meV left. The size correction (after Kumagai and Oba) uses a static permittivity of 7.7 to 7.9 by axis.", "An electron that might trap itself beside it wasn't sought. This Mg has no valence electron left to give once the defect's charge is 0, so at +2 the further holes are on the host's atoms. Only the nearest neighbours are listed, so longer bonds may be left out.", "The remaining notes are on the crystal's structure and ground state.", "The gap in r²SCAN is typically 20 to 30% too narrow, by our tests."], "caution": "Some of these results are doubtful; see the notes after them.", "structure": {"cell": {"a": 3.869, "b": 11.63, "c": 5.489}, "sites": [["Mg", "2a", 0, 0, 0], ["Zn", "4d", 0, 0.3315, 0.001], ["S", "2b", 0, 0.5, 0.2335], ["S", "4d", 0, 0.1716, 0.2585]], "relaxed_in": "r²SCAN", "starting_structure": "a calculated one from the Alexandria database"}, "values": {"host_band_gap_eV": 4.52, "stable_charges": [2, 0], "further_charges_may_be_stable": true, "transition_levels": [{"charges": "+2/0", "above_valence_band_eV": 0.11, "below_conduction_band_eV": 4.42}]}, "ground_state": {"method": "r²SCAN", "program": "our DFT code", "energy_above_hull_meV_per_atom": 21, "magnetic_order": "none"}, "notes_on_the_results": {"notes": ["VASP then ran DD-RSH-CAM on three of the defect's structures and on the perfect cell, with the atoms held. Those are the states that were stable in r²SCAN or might become so, and the hybrid hasn't tested any other charge. The valence-band top is the perfect cell's highest level, moved by r²SCAN's step from its k-point to the true top, and the gap of 4.5 eV is DD-RSH-CAM's by our DFT code. DD-RSH-CAM's share of exact exchange falls from 100% at short range to 21% at long range, which is the inverse of the crystal's electronic permittivity, and is half way between at 0.4 Å.", "As the Fermi level rises through the gap, the defect's charge goes from +2 to 0. (+2/0) lies 0.11 eV above the valence-band top and 4.42 eV below the conduction-band bottom. It takes more than one electron at once, and there the charge +1 lies at most 0.11 eV higher (which is what a free hole adds to the charge of 0), so the size of any negative U isn't known. No negative state was found to be stable in the gap (though the crossing (0/−2) lies only 0.38 eV inside the conduction band).", "Counting from the valence-band top, the study from r²SCAN's energies, in HSE06's gap of 3.7 eV, has no level in the gap.", "At a charge of 0, it has 4 S at 2.44 Å, where Zn had 4 S at 2.34 Å. At a charge of +2, it has 4 S at 2.32 to 2.52 Å, where Zn had 4 S at 2.34 Å, and lies 0.5 Å off the site, and one S atom has moved 1.1 Å off its site, and two S have formed a bond of 2.13 Å.", "At a charge of +2, DD-RSH-CAM leaves a force of 0.7 eV/Å, net of any in the perfect cell, on an atom, so that state might gain up to some tenths of an eV by relaxing.", "That near the valence-band top, and at so high a charge, (+2/0) may not lie in the gap at all, given the error of the correction for the cell's size.", "Another form of this crystal is 4 meV per atom lower, so this one may be unstable to a distortion that this supercell can't hold."]}, "run_times": {"this_property": ["Our DFT code, r²SCAN DFPT permittivity and Born charges with their ground state (6 atoms, 72 k-points, further k-points of its own for the field's response): 30 s on 4 vCPUs (AMD EPYC).", "Our DFT code, RPA@r²SCAN dielectric matrix at one q-point with its ground state (6 atoms, 9 k-points, 1,108 empty bands, 150 eV screening cutoff): 28 s on 16 vCPUs (AMD EPYC).", "Our DFT code, DD-RSH-CAM single point (6 atoms, 48 k-points): 23 s on 16 vCPUs (AMD EPYC).", "Our DFT code, r²SCAN single point (6 atoms, 72 k-points): 8 s on 4 vCPUs (AMD EPYC).", "Our DFT code, HSE06 single point (6 atoms, 48 k-points): 18 s on 16 vCPUs (AMD EPYC).", "Our DFT code, r²SCAN single point with band energies (6 atoms, 144 k-points, bands at 4 k-points): 8 s on 4 vCPUs (AMD EPYC).", "Our DFT code, r²SCAN DFPT Γ-point phonons, permittivity and Born charges with their ground state (6 atoms, 72 k-points, further k-points of its own for the field's response): 30 s on 4 vCPUs (AMD EPYC).", "pydefect, finite-size charge corrections, 21 runs: 2 to 3 s each on 4 vCPUs, summing to 44 s.", "Its runs, timed or not, include those on the perfect crystal, and the semilocal search for the defect's structures."]}}